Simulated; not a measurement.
{"formula": "Pd5In2Ga", "space_group": "Pbam", "property": "orbital make-up of the electronic states", "method": {"name": "r²SCAN, with Löwdin's projections of the states", "program": "our DFT code", "known_error": "In our tests on 61 crystals, our DFT code and VASP agreed within 0.05 eV on a centre and 1 point on a share nine times in ten, but another choice of orbitals often changes a share by 10 to 60% of itself, and typically moves a centre by 0.1 eV, or by 0.3 for an early metal's d and 0.7 for a metal's p."}, "notes": ["Our DFT code projects the states on free atoms' orbitals, made orthogonal by Löwdin's method, and our own script averages over energy, so counts and shares are approximate.", "A shell's centre is the mean energy of the middle 80% of its filled states, over all its element's atoms, and its marks are the means around their 10% and 90% points. Its count includes its share of the bonds, so a formally empty shell has one too.", "Energies are from the Fermi level, and states are counted down to −12 eV, or −17 for In 5s, In 5p, Ga 4s and Ga 4p. A shell may have gaps between its marks, so its centre is a mean and needn't be a level. Weight in a distant band can pull a mark far out, and the centre too.", "Densities of states are of both spins, and are converged to about 5%, except beside narrow peaks and in dips. Those at the Fermi level are averaged over about 0.1 eV, so beside a steep edge they take in its tail.", "The rest of the states lies in shells that aren't named, such as most elements' outer s, or in no orbital, as between the atoms. Most metals' empty p shells aren't projected on, so their neighbours' counts and shares take in part of that weight.", "These states are calculated without spin–orbit coupling, which would split In 5p."], "values": {"filled_shells": {"Pd 4d": {"electrons_per_atom": 9.3, "centre_eV": -3.18, "lower_mark_eV": -4.9, "upper_mark_eV": -1.7}, "In 5s": {"electrons_per_atom": 1.1, "centre_eV": -6.4, "lower_mark_eV": -8.6, "upper_mark_eV": -1.5}, "In 5p": {"electrons_per_atom": 2.0, "centre_eV": -3.91, "lower_mark_eV": -7.2, "upper_mark_eV": -0.7}, "Ga 4s": {"electrons_per_atom": 1.1, "centre_eV": -7.24, "lower_mark_eV": -9.2, "upper_mark_eV": -2.3}, "Ga 4p": {"electrons_per_atom": 2.1, "centre_eV": -3.82, "lower_mark_eV": -7.1, "upper_mark_eV": -0.8}}, "states_at_the_fermi_level_per_eV_per_atom": 0.38, "mean_states_per_eV_per_atom_in_ranges_from_the_fermi_level": {"−1.5 to 0 eV": 0.41, "−0.3 to 0 eV": 0.33, "0 to 0.3 eV": 0.38, "0 to 1.5 eV": 0.31}, "shares_at_the_fermi_level_percent": {"Pd 4d": 47, "In 5p": 31, "Ga 4p": 8, "Ga 4s": 3, "In 5s": 2, "the rest": 9}, "states_at_the_fermi_level_per_eV_per_atom_of_its_element": {"Pd 4d": 0.29, "In 5s": 0.037, "In 5p": 0.46, "Ga 4s": 0.086, "Ga 4p": 0.24}}, "structure": {"cell": {"a": 5.584, "b": 10.923, "c": 4.194}, "sites": [["Pd", "2a", 0, 0, 0], ["Pd", "4g", 0.0703, 0.2658, 0], ["Pd", "4h", 0.1814, 0.5991, 0.5], ["In", "4h", 0.1647, 0.8545, 0.5], ["Ga", "2c", 0, 0.5, 0]], "relaxed_in": "r²SCAN", "starting_structure": "a calculated one from the Alexandria database"}, "ground_state": {"method": "r²SCAN", "program": "our DFT code", "energy_above_hull_meV_per_atom": 0, "magnetic_order": "none"}, "notes_on_the_results": {"notes": ["Within 1.5 eV of the Fermi level the density of states, per eV and atom and averaged over about 0.1 eV, is highest (0.88) at the lower end of that range. Within 1.5 eV of the Fermi level it is lowest (0.24) at −0.45 eV."]}, "run_times": {"this_property": ["Our DFT code, r²SCAN single point with density of states (16 atoms, 252 k-points, 1,152-point k-mesh for the density of states): 44 s on 16 vCPUs (AMD EPYC)."]}}